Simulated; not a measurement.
{"formula": "Zn(N3)2", "space_group": "P2_1/c", "property": "relaxed structure and formation energy", "method": {"name": "r²SCAN+rVV10", "program": "dft", "known_error": "On crystals of molecules or chains in our tests, it missed measured formation enthalpies by 0.07 eV per atom and volumes by 3% on average. Its competing phases and elements may have used one too. Put on one zero, their energies agreed within 0.13 meV per atom in nine of ten, but about one magnetic run in fifty ended in another state."}, "notes": ["A learned potential took the relaxation's first steps, and DFT finished it. No distortion of lower symmetry was looked for, except any that an order of spins or orbitals brings, so the crystal may be unstable against one.", "The hull is built from a list of measured and predicted phases of these elements, in the same method. Most of those were relaxed by a learned potential and then loosely by DFT, which in a few left the potential's cell as it was.", "A label such as N1 counts that element's sites, in the structure's order.", "The formation energy is relative to hcp Zn and N₂ molecules.", "r²SCAN makes azides too stable beside N₂. In our tests without dispersion, 11 metal azides all came out below their measured formation enthalpies (Gray and Waddington, 1956, Proc. R. Soc. Lond. A 235, 106), by 0.5 to 1.1 eV for each N₃ group. So an azide can seem stable though the real one would release energy by giving off N₂.", "The gap in r²SCAN+rVV10 is typically 20 to 30% too narrow, by our tests."], "structure": {"cell": {"a": 3.433, "b": 16.053, "c": 7.275, "beta": 111.31}, "sites": [["Zn", "4e", 0.0558, 0.0847, 0.1026], ["N", "4e", 0.1604, 0.5378, 0.6741], ["N", "4e", 0.1965, 0.74, 0.6392], ["N", "4e", 0.2962, 0.7016, 0.2324], ["N", "4e", 0.3633, 0.0961, 0.5355], ["N", "4e", 0.3938, 0.6386, 0.3318], ["N", "4e", 0.4065, 0.5677, 0.8233]], "relaxed_in": "r²SCAN+rVV10", "before_relaxation": {"source": "a calculated one from the Materials Project", "space_group": "P2_1/c", "cell": {"a": 3.462, "b": 16.349, "c": 7.376, "beta": 111.72}, "sites": [["Zn", "4e", 0.0652, 0.0836, 0.102], ["N", "4e", 0.1576, 0.5373, 0.6727], ["N", "4e", 0.1997, 0.7428, 0.6455], ["N", "4e", 0.2928, 0.699, 0.2375], ["N", "4e", 0.3813, 0.0956, 0.5352], ["N", "4e", 0.3857, 0.6367, 0.3356], ["N", "4e", 0.3953, 0.5673, 0.8225]]}}, "values": {"formation_energy_eV_per_atom": 0.353, "energy_above_hull_meV_per_atom": 405, "cohesive_energy_eV_per_atom": 4.0, "band_gap_eV": 3.85, "gap_is_direct": false, "least_direct_gap_eV": 4.25, "density_g_per_cm3": 2.66, "volume_Å3_per_atom": 13.34, "magnetic_order": "none", "dimensions_of_bonding": 1, "is_polar": false, "nearest_neighbours_Å": {"N–N": 1.13, "Zn–N": 1.97}, "neighbours": {"Zn": "4 N (2 at 1.97, 1 at 2.02 and 1 at 2.03 Å) [ZnN₄, with angles of 82 to 121°; 1 more N at 2.73 Å]", "N1 and N5": "1 N at 1.21 to 1.22 Å and 2 Zn at 1.97 to 2.03 Å", "N2 and N4": "1 N at 1.13 to 1.14 Å", "N3 and N6": "2 N at 1.13 to 1.22 Å (179 to 180° apart)"}, "shortest_distances_of_other_pairs_Å": {"Zn–Zn": 3.06}, "lowest_mixture_of_other_formulas": [{"formula": "N2", "space_group": "P4_2/mnm", "share_of_atoms": 0.762, "formation_energy_eV_per_atom": -0.047, "structure_is_from": "the Materials Project"}, {"formula": "Zn3N2", "space_group": "Ia-3", "share_of_atoms": 0.238, "formation_energy_eV_per_atom": -0.069, "structure_is_from": "the Materials Project"}], "energy_above_that_mixture_meV_per_atom": 405}, "measured": ["Measured on Zn(N3)2 (phase not stated): formation enthalpy 50.8 kcal/mol.", "Measured on Zn(N3)2 (phase not stated): formation enthalpy 52 kcal/mol (298.15 K)."], "notes_on_the_results": {"notes": ["Through its 4 N, Zn shares an edge with 1 Zn, and corners with 2 Zn (Zn–N–Zn 121°).", "The strongest bonds, judged by their lengths, form chains, and the shortest contact between those is N–N at 2.93 Å.", "Another structure of this formula, one from the Materials Project in space group P3_221, lies 1 meV per atom above the crystal, which counts as a tie, and has nearly the same volume.", "The relaxed crystal is itself among the listed phases, one from the Materials Project, and the Materials Project or the COD lists a sample in its space group.", "No moments survive from a start with parallel spins.", "The band gap is indirect, from a point near k = (0, 0, 0.4) to the zone-boundary point k = (0.5, 0, 0). The least direct gap lies at a point near k = (0.47, 0.17, −0.64). Here k is in the reciprocal axes of the conventional cell."]}, "run_times": {"relaxation_and_ground_state": ["r²SCAN+rVV10 single point (28 atoms, 24 k-points, spin-polarised): 47 s on 4 vCPUs (AMD EPYC 7R43).", "r²SCAN+rVV10 relaxation (28 atoms, 24 k-points, 10 steps): 26 s on 4 vCPUs (AMD EPYC 9R45).", "r²SCAN+rVV10 relaxation (28 atoms, 120 k-points, 2 steps): 3 s on one H100 GPU.", "r²SCAN+rVV10 single point with band energies (28 atoms, 28 k-points, bands at 75 k-points): 32 s on 16 vCPUs (AMD EPYC).", "r²SCAN+rVV10 single point with band energies, 2 runs (28 atoms, 28 k-points): 21 s (bands at 46 k-points) and 22 s (bands at 10 k-points) on 4 vCPUs.", "Together these used 16 vCPU-minutes and 3 s of an H100."]}}